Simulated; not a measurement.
{"formula": "VNiIr2", "space_group": "P4/mmm", "property": "Mössbauer parameters", "of": {"nucleus": "193Ir"}, "method": {"name": "r²SCAN", "program": "dft", "known_error": "These runs use the DFT code's usual PAW data, as the ground state did."}, "notes": ["The hyperfine field rests on the calculated magnetic order, leaves out its orbital and dipolar parts, which can be as large, and isn't given as a value. It has hardly been tested at this nucleus, and may be several times off.", "Spin–orbit coupling is left out, which can move the gradients at and beside Ir. In our tests it moved some heavy elements' by next to nothing, and Bi's in Bi₂Se₃ by over half.", "The gradients are those of the magnetic state, whose order, uneven filling of the orbitals or slight distortion can give a site a gradient or an asymmetry that the structure's symmetry forbids."], "caution": "The crystal's structure or ground state is in some doubt; see the notes after the results.", "values": {"sites": {"Ir": {"isomer_shift_mm_per_s": 0.95, "quadrupole_splitting_mm_per_s": 1.98, "Vzz_1e21_V_per_m2": 12.8, "asymmetry": 0.06, "Vzz_axis": "along c", "contact_hyperfine_field_T": null}}}, "structure": {"cell": {"a": 3.81, "c": 3.569}, "sites": [["V", "1a", 0, 0, 0], ["Ni", "1c", 0.5, 0.5, 0], ["Ir", "2e", 0, 0.5, 0.5]], "relaxed_in": "r²SCAN", "starting_structure": "a calculated one from the Alexandria database"}, "ground_state": {"method": "r²SCAN", "program": "dft", "energy_above_hull_meV_per_atom": 38, "magnetic_order": "ferrimagnetic", "kind_of_order_is_decided_in_this_method": false}, "notes_on_the_results": {"notes": ["The parameters are for atoms at rest. Velocities are for the γ ray of 73 keV. The splitting has the sign of eQVzz, for the ground level's tabulated quadrupole moment Q of +751 mb (Stone, IAEA, INDC(NDS)-0833, 2021).", "At Ir the calculation gives a contact hyperfine field of −4.1 T, counted as positive along the crystal's net spin moment.", "By Löwdin's projections in the DFT code, Ir's d orbitals hold 7.97 electrons, and dxy + dx²−y² − (dxz + dyz)/2 − dz² is −0.07, with z along the axis of Vzz. These counts move charge from anions to cations, so they compare only between sites with like neighbours, and to about 0.03 electron. A positive imbalance makes Vzz more positive, but uneven p orbitals, which aren't counted, often outweigh it.", "The isomer shift is against Ir metal, from the density at the nucleus by a straight line that is fitted to the measured shifts of 7 sites. So few sites make the known error itself unsure, and five of them are complex ions, which we calculated in salts of our own choice.", "The remaining notes are on the crystal's structure and ground state.", "Another structure of this formula, one built by analogy with a form of VCo₂Ni, in space group R-3m, lies 24 meV per atom below the crystal.", "The magnetic order is undecided, since the lowest states are too close to rank with confidence. DFT often gives a metal weak moments that the real one lacks, so this one's may not be real."]}, "run_times": {"this_property": ["r²SCAN single point with electric field gradients (4 atoms, 18,900 k-points, spin-polarised): 54 s on 16 vCPUs (Intel Xeon).", "r²SCAN single point with electric field gradients on a coarser k-mesh as a check (4 atoms, 7,200 k-points, spin-polarised): 3.1 min on 4 vCPUs (Intel Xeon).", "r²SCAN single point (4 atoms, 4,056 k-points, spin-polarised): 2.4 min on 4 vCPUs (AMD EPYC).", "Together these used 36 vCPU-minutes."]}}